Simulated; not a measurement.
{"formula": "Ba4Pd2Ag5", "space_group": "P2/m", "property": "relaxed structure and formation energy", "method": {"name": "r²SCAN", "program": "dft", "known_error": "On alloys and other crystals with few anions or none in our tests, it missed measured formation enthalpies by 0.05 eV per atom and volumes by 1.5% on average. Its competing phases and elements may have used any of our builds. Put on one zero, their energies agreed within 0.13 meV per atom in nine of ten, but about one magnetic run in fifty ended in another state."}, "notes": ["A learned potential took the relaxation's first steps, and DFT finished it. No distortion of lower symmetry was looked for, except any that an order of spins or orbitals brings, so the crystal may be unstable against one.", "The hull is built from a list of measured and predicted phases of these elements, in the same method. Most of those were relaxed by a learned potential and then loosely by DFT, which in a few left the potential's cell as it was.", "In our tests the cohesive energies of 22 transition metals missed by 0.4 eV per atom on average, and a compound carries its elements' errors in proportion.", "The states at the Fermi level are averaged over about 0.1 eV.", "A label such as Ba1 counts that element's sites, in the structure's order.", "The formation energy is relative to bcc Ba, fcc Pd (ferromagnetic in r²SCAN, unlike the real metal; the moments lower that metal by about 10 meV per Pd atom) and fcc Ag.", "Our list of phases has no other structure of this formula, so none was compared."], "structure": {"cell": {"a": 7.79, "b": 4.506, "c": 9.295, "beta": 92.31}, "sites": [["Ba", "2m", 0.256, 0, 0.3816], ["Ba", "2m", 0.2805, 0, 0.851], ["Pd", "2n", 0.4373, 0.5, 0.6332], ["Ag", "1b", 0, 0.5, 0], ["Ag", "2n", 0.0828, 0.5, 0.6346], ["Ag", "2n", 0.361, 0.5, 0.1148]], "relaxed_in": "r²SCAN", "before_relaxation": {"source": "a calculated one from the Alexandria database", "space_group": "P2/m", "cell": {"a": 7.959, "b": 4.481, "c": 9.493, "beta": 92.68}, "sites": [["Ba", "2m", 0.2559, 0, 0.3825], ["Ba", "2m", 0.2844, 0, 0.8508], ["Pd", "2n", 0.4384, 0.5, 0.6322], ["Ag", "1b", 0, 0.5, 0], ["Ag", "2n", 0.0856, 0.5, 0.6329], ["Ag", "2n", 0.3606, 0.5, 0.1165]]}}, "values": {"formation_energy_eV_per_atom": -0.319, "energy_above_hull_meV_per_atom": 75, "cohesive_energy_eV_per_atom": 3.11, "band_gap_eV": 0.0, "states_at_fermi_level_per_eV_per_atom": 0.37, "unenhanced_sommerfeld_coefficient_mJ_per_K2_per_mol_of_atoms": 0.87, "density_g_per_cm3": 6.63, "volume_Å3_per_atom": 29.63, "magnetic_order": "none", "dimensions_of_bonding": 3, "is_polar": false, "nearest_neighbours_Å": {"Pd–Pd": 2.7, "Pd–Ag": 2.76, "Ag–Ag": 2.77, "Ba–Pd": 3.29}, "neighbours": {"Ba1": "4 Pd (2 at 3.29 and 2 at 3.50 Å) and 6 Ag (4 at 3.47 and 2 at 3.56 Å)", "Ba2": "2 Pd at 3.30 Å and 8 Ag at 3.35 to 3.59 Å", "Pd": "1 Pd at 2.70 Å, 2 Ag at 2.76 and 2.77 Å and 6 Ba (2 at 3.29, 2 at 3.30 and 2 at 3.50 Å)", "Ag1": "4 Ag (2 at 2.97 and 2 at 3.48 Å, the nearest two 180° apart) and 4 Ba at 3.47 Å", "Ag2": "1 Pd at 2.76 Å, 2 Ag at 2.77 and 3.48 Å and 6 Ba (2 at 3.35, 2 at 3.47 and 2 at 3.56 Å)", "Ag3": "1 Pd at 2.77 Å, 2 Ag at 2.97 and 3.10 Å and 6 Ba (2 at 3.37, 2 at 3.47 and 2 at 3.59 Å)"}, "lowest_mixture_of_other_formulas": [{"formula": "BaAg2", "space_group": "P6/mmm", "share_of_atoms": 0.682, "formation_energy_eV_per_atom": -0.291, "structure_is_from": "the Materials Project"}, {"formula": "Ba2Pd3", "space_group": "Cmce", "share_of_atoms": 0.227, "formation_energy_eV_per_atom": -0.626, "structure_is_from": "OQMD"}, {"formula": "BaPd", "space_group": "P6_3/mmc", "share_of_atoms": 0.091, "formation_energy_eV_per_atom": -0.589, "structure_is_from": "the Materials Project"}], "energy_above_that_mixture_meV_per_atom": 75}, "notes_on_the_results": {"notes": ["The BaAg₂ in the mixture lies 7 meV per atom below a measured form, which is in space group Imma (COD 2009180).", "No lower state came from starting with parallel spins."]}, "run_times": {"relaxation_and_ground_state": ["The learned potential PET-MAD, first guess at the structure, which DFT may not use (11 atoms): 13 s on 4 vCPUs (AMD EPYC).", "r²SCAN single point, 2 runs (11 atoms): 20 s (96 k-points, light settings) and 35 s (36 k-points, spin-polarised) on 4 vCPUs (Intel Xeon).", "r²SCAN single point, 3 runs (11 atoms): from 9 s (280 k-points) to 23 s (96 k-points, spin-polarised, light settings) on 16 vCPUs, summing to 50 s.", "r²SCAN relaxation (11 atoms, 120 k-points, 5 steps): 18 s on 16 vCPUs (Intel Xeon).", "r²SCAN single point with band energies (11 atoms, 140 k-points, bands at 195 k-points): 13 s on 16 vCPUs (AMD EPYC).", "Together these used 26 vCPU-minutes."]}}